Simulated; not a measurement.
{"formula": "LaYPt2Ga2", "space_group": "P-3m1", "property": "orbital make-up of the electronic states", "method": {"name": "r²SCAN, with Löwdin's projections of the states", "program": "our DFT code", "known_error": "In our tests on 61 crystals, our DFT code and VASP agreed within 0.05 eV on a centre and 1 point on a share nine times in ten, but another choice of orbitals often changes a share by 10 to 60% of itself, and typically moves a centre by 0.1 eV, or by 0.3 for an early metal's d and 0.7 for a metal's p."}, "notes": ["Our DFT code projects the states on free atoms' orbitals, made orthogonal by Löwdin's method, and our own script averages over energy, so counts and shares are approximate.", "A shell's centre is the mean energy of the middle 80% of its filled states, over all its element's atoms, and its marks are the means around their 10% and 90% points. Its count includes its share of the bonds, so a formally empty shell has one too.", "Energies are from the Fermi level, and states are counted down to −12 eV, or −17 for La 5d, Y 4d, Ga 4s and Ga 4p. A shell may have gaps between its marks, so its centre is a mean and needn't be a level. Weight in a distant band can pull a mark far out, and the centre too.", "Densities of states are of both spins, and are converged to about 5%, except beside narrow peaks and in dips. Those at the Fermi level are averaged over about 0.1 eV, so beside a steep edge they take in its tail.", "The rest of the states lies in shells that aren't named, such as most elements' outer s, or in no orbital, as between the atoms. Most metals' empty p shells aren't projected on, so their neighbours' counts and shares take in part of that weight.", "The d shells of La and Y are wide enough to take in part of the neighbours' states, so their weight in the filled states and at the Fermi level can be too high.", "The f shell of La is empty in the free atom, so its count is mixed in from other states, and its weight in the filled states and at the Fermi level depends much on the projection.", "These states are calculated without spin–orbit coupling, which would split Pt 5d."], "structure": {"cell": {"a": 4.456, "c": 7.411}, "sites": [["La", "1a", 0, 0, 0], ["Y", "1b", 0, 0, 0.5], ["Pt", "2d", "1/3", "2/3", 0.2783], ["Ga", "2d", "1/3", "2/3", 0.7213]], "relaxed_in": "r²SCAN", "starting_structure": "a calculated one from the Alexandria database"}, "values": {"filled_shells": {"La 5d": {"electrons_per_atom": 2.0, "centre_eV": -2.55, "lower_mark_eV": -6.3, "upper_mark_eV": -0.3}, "La 4f": {"electrons_per_atom": 0.2, "centre_eV": -1.78, "lower_mark_eV": -4.3, "upper_mark_eV": -0.2}, "Y 4d": {"electrons_per_atom": 2.0, "centre_eV": -2.93, "lower_mark_eV": -6.7, "upper_mark_eV": -0.3}, "Pt 5d": {"electrons_per_atom": 8.9, "centre_eV": -3.44, "lower_mark_eV": -4.5, "upper_mark_eV": -2.4}, "Ga 4s": {"electrons_per_atom": 1.2, "centre_eV": -6.59, "lower_mark_eV": -8.1, "upper_mark_eV": -1.9}, "Ga 4p": {"electrons_per_atom": 2.2, "centre_eV": -2.59, "lower_mark_eV": -5.0, "upper_mark_eV": -0.3}}, "states_at_the_fermi_level_per_eV_per_atom": 0.68, "mean_states_per_eV_per_atom_in_ranges_from_the_fermi_level": {"−1.5 to 0 eV": 0.51, "−0.3 to 0 eV": 0.61, "0 to 0.3 eV": 0.71, "0 to 1.5 eV": 0.59}, "shares_at_the_fermi_level_percent": {"Ga 4p": 40, "La 5d": 19, "Y 4d": 17, "Pt 5d": 12, "La 4f": 3, "Ga 4s": 1, "the rest": 8}, "states_at_the_fermi_level_per_eV_per_atom_of_its_element": {"La 5d": 0.77, "La 4f": 0.13, "Y 4d": 0.68, "Pt 5d": 0.25, "Ga 4s": 0.024, "Ga 4p": 0.82}}, "ground_state": {"method": "r²SCAN", "program": "our DFT code", "energy_above_hull_meV_per_atom": 25, "magnetic_order": "none"}, "notes_on_the_results": {"notes": ["Within 1.5 eV of the Fermi level the density of states, per eV and atom and averaged over about 0.1 eV, is highest (0.97) at +1.35 eV. Within 1.5 eV of the Fermi level it is lowest (0.20) at the lower end of that range."]}, "run_times": {"this_property": ["Our DFT code, r²SCAN single point with density of states (6 atoms, 405 k-points, 2,601-point k-mesh for the density of states): 16 s on 16 vCPUs (AMD EPYC)."]}}